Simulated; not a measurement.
{"formula": "Ga2AsP", "space_group": "I-42d", "property": "core-level shift in X-ray photoemission", "of": {"line": "P 2p", "reference": "CoP, in space group 62"}, "method": {"name": "r²SCAN without spin–orbit coupling, with a core electron taken out of one atom in a supercell of 64 atoms, and the valence electrons relaxed (ΔSCF). Our own script subtracts the reference crystal's result", "program": "VASP 6.6.1, with our DFT code and pydefect 0.10.1 for a charged supercell's images", "known_error": "In our tests on 31 lines of mostly covalent crystals with a gap and no oxygen or halogen, it missed the measured shifts by 0.3 eV on average, usually too high, and by about 0.9 in diamond, AlN and ZnS, while in ionic oxides most shifts were about 1 eV too high."}, "notes": ["The hole leaves the supercell charged. The screening part includes a correction of +0.18 eV for its periodic images, with the electrons' permittivity of 10.3 that our DFT code gives in r²SCAN.", "Counted from the valence band's top, as the known error's measurements of such crystals are too, a shift tells as much of that top as of the atom's charge. Counted from the Fermi level, as most spectra are, the line would lie higher by up to that top's real distance from the conduction band. The top is r²SCAN's, whose error differs between kinds of state, so a small shift between two crystals with unlike tops may be the functional's.", "A positive shift is a higher binding energy than the reference's. The initial-state part is from the level's depth in the ground state, and the screening part is positive where the hole is screened less well than in the reference. Satellites, vibrations and surfaces are left out.", "The level's depth is from the crystal's own cell, and the screening part from two runs of the supercell with the same settings, with the hole and without. There the hole's atom is a species of its own, and the others may have softer PAW files.", "The reference was calculated at its measured structure.", "The remaining notes are on the crystal's structure and ground state.", "The gap in r²SCAN is typically 20 to 30% too narrow, by our tests."], "values": {"binding_energy_from_the_valence_band_top_eV": 128.1, "binding_energy_shift_eV": -1.4, "initial_state_part_eV": -1.82, "screening_part_eV": 0.42, "counted_from": "the valence band's top", "reference_counted_from": "the Fermi level"}, "structure": {"cell": {"a": 5.558, "c": 11.104}, "sites": [["Ga", "8d", 0.2621, 0.25, 0.125], ["As", "4a", 0, 0, 0], ["P", "4b", 0, 0, 0.5]], "relaxed_in": "r²SCAN", "starting_structure": "a calculated one from the Alexandria database"}, "ground_state": {"method": "r²SCAN", "program": "our DFT code", "energy_above_hull_meV_per_atom": 3, "magnetic_order": "none"}, "notes_on_the_results": {"notes": ["The remaining notes are on the crystal's structure and ground state.", "An estimate puts this formula's other structure higher. It rests on a stored DFT result in our DFT code's r²SCAN+rVV10, shifted by a fit to the scale of our DFT code's r²SCAN. Only the shift depends on a structure that a learned potential relaxed."]}, "run_times": {"this_property": ["Our DFT code, r²SCAN DFPT permittivity and Born charges with their ground state (8 atoms, 147 k-points, 8×8×8 k-mesh for the density and further k-points of its own for the field's response): 41 s on 16 vCPUs (AMD EPYC).", "pydefect, image-charge correction: 2 s on 4 vCPUs (AMD EPYC).", "Its runs, timed or not, include those on its reference."]}}